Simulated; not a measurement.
{"material": "amorphous SiO₂/largely crystalline HfO₂ with an oxide layer of 75% Ac and 25% Lu", "family": "dipole layers between amorphous silica and largely crystalline hafnia", "design": {"dopant": "Ac", "codopant": "Lu", "share": 25}, "added_cations_1e14_per_cm2": {"Ac": 5.44, "Lu": 1.81}, "method": "Learned potentials made this structure. NEP89 quenched the two films, and PET-MAD relaxed them, and then, with every mass set to 25 u, melted the middle of the stack at 5000 K, held it at 3200 K for 4.5 ps, cooled it to 1400 K in 9 ps and then to 100 K, and relaxed it. r²SCAN at 500 eV (PAW, Γ point, dipole correction) then relaxed it for up to 12 steps, towards 0.12 eV/Å. Atoms tagged 0 stayed where the potentials put them, and those tagged 2 moved as one body. The undoped stacks' and crystalline oxides' values were calculated beforehand in the DFT code, with the same PAW files. A threshold shift is the vacuum step of a blank, which is the same stack with a layer of HfO₂, less this stack's.", "check_against_measurements": "This method missed its check: for six elements, differences between mean shifts were 0.32 V off, where 0.25 was allowed and predicting no change gives 0.44. That supports a large change's direction, and not its size. The other quantities are unchecked. No measured shift was compared for Ac. No measured shift was compared for Lu.", "limits": "There is no silicon channel, gate metal or fixed charge, and the layer was put at the interface by hand. The potentials have no explicit long-range electrostatics. PET-MAD's energies favour large dipoles more than r²SCAN's do, so it probably exaggerates differences between layers. The slab's free faces can set its gap. The melt's height is fixed by an assumed volume for each oxide, which the added thickness mostly repeats.", "note": "This is one small glass. Its step scatters from glass to glass by 0.6 to 1.2 V, depending on the layer, so only the mean of many is a prediction. A state's shares are as the DFT code divides it among the atoms, and another division would give other shares.", "zero_of_the_shifts": "The blank only adds HfO₂ to HfO₂, which should shift nothing, yet its vacuum step lies 0.26 ± 0.05 V from that of the stack with no layer, for an unknown cause. So the zero of these shifts is unsure by about that much, and those from the blank were mostly more negative than the measured ones.", "threshold_shift_of_all_cells_V": {"mean": -0.499, "standard_error": 0.071, "cells": 128, "mean_from_the_stack_with_no_layer": -0.234}, "r2SCAN": {"vacuum_step_hafnia_less_silica_eV": -1.312, "slab_gap_eV": 4.18, "highest_filled_state_shares": {"O": 0.95, "Si": 0.0, "Hf": 0.03, "Lu": 0.0, "Ac": 0.02}, "lowest_empty_state_shares": {"O": 0.39, "Si": 0.0, "Hf": 0.61, "Lu": 0.0, "Ac": 0.0}, "threshold_shift_V": 0.167, "largest_force_left_eV_per_angstrom": 0.079, "dopants": {"Ac": {"effective_coordination_number": 6.16, "oxygen_bond_angstrom": 2.575, "share_of_its_oxygens_on_Si": 0.53, "share_of_its_oxygens_on_Hf": 0.6}, "Lu": {"effective_coordination_number": 5.29, "oxygen_bond_angstrom": 2.186, "share_of_its_oxygens_on_Si": 0.78, "share_of_its_oxygens_on_Hf": 0.11}}, "Si_O_Si_bridges": 40, "oxygens_on_one_Si": 16, "O_O_bonds": 0}, "structure_from_the_learned_potentials": {"cell_angstrom": [10.5, 10.5, 30.0], "elements": "O O O O O O O O O Si O O Si Si O Si Si Si O O O O O O O Si O O O O O Si O O O O O O O O O O Si Si Si O Si O O O Si O O O Si Si O O Si Si Si O Si O Si Si O O Si O Si Si O Hf O O Hf Hf Hf O O Hf Hf O O O O Hf O O O O Hf Hf Hf Hf Hf O O O O Hf Hf O O O Hf O Hf O O O Hf Hf O O Hf O O Hf O Hf O O O Hf Hf O O O O O O Hf O O O O O O O O O O O O O O Lu O Lu Ac O O Ac Ac Ac O O Ac Ac O O O", "tags": "01101110110101000101001000100111001000011100110111111101000100000100111121112212122111121122111111222112222212221121222222121221111122122212111111111111111111111111", "positions_angstrom": [[2.528, 2.356, 7.95], [2.902, 7.976, 11.177], [6.576, 4.493, 13.504], [9.384, 2.866, 5.677], [9.042, 7.718, 10.261], [10.167, 3.442, 12.027], [6.993, 9.878, 13.018], [5.701, 1.542, 8.335], [0.473, 1.006, 12.614], [1.658, 7.784, 10.141], [9.777, 0.232, 5.947], [0.802, 6.541, 10.771], [1.121, 2.605, 8.724], [7.112, 9.917, 11.367], [4.651, 5.591, 5.407], [5.046, 5.304, 8.561], [5.757, 1.38, 6.722], [9.608, 9.212, 9.938], [10.267, 6.33, 7.762], [4.799, 8.589, 12.856], [6.161, 8.542, 8.065], [0.676, 4.146, 8.567], [4.48, 9.788, 9.438], [8.3, 8.687, 6.395], [2.06, 7.514, 8.548], [2.782, 2.344, 6.331], [2.388, 8.184, 13.831], [6.246, 7.569, 5.622], [6.214, 5.723, 7.53], [0.712, 9.123, 10.282], [1.066, 2.063, 10.224], [9.688, 6.392, 10.958], [2.756, 3.814, 5.643], [6.211, 10.37, 6.248], [6.321, 0.657, 10.726], [10.495, 1.789, 7.882], [9.468, 9.701, 8.401], [2.093, 6.323, 6.238], [4.251, 1.66, 6.109], [3.928, 6.197, 13.041], [2.331, 2.877, 12.304], [6.417, 8.54, 10.707], [6.706, 8.83, 6.568], [8.045, 3.649, 6.263], [3.444, 7.691, 12.704], [4.973, 2.641, 12.581], [3.29, 5.213, 6.226], [3.896, 1.532, 10.546], [5.753, 8.795, 15.398], [4.803, 6.885, 9.439], [3.62, 1.864, 12.123], [5.48, 4.485, 9.836], [2.799, 8.602, 17.067], [9.113, 6.113, 12.432], [1.117, 7.121, 7.277], [6.045, 2.969, 13.76], [1.428, 1.684, 5.682], [7.371, 4.934, 5.435], [9.78, 4.975, 8.529], [0.818, 2.382, 11.802], [6.162, 5.963, 5.924], [6.855, 2.518, 6.287], [9.676, 9.382, 6.83], [8.59, 4.231, 7.703], [10.389, 1.69, 6.251], [5.366, 8.418, 9.411], [3.717, 4.89, 7.756], [0.492, 8.458, 6.585], [6.097, 8.676, 13.856], [9.145, 5.21, 9.99], [5.071, 0.817, 9.688], [0.076, 4.453, 15.706], [3.585, 9.124, 24.593], [3.558, 9.856, 18.442], [8.811, 5.06, 19.101], [9.01, 8.628, 16.201], [1.836, 2.723, 24.163], [1.837, 7.972, 24.16], [3.598, 4.588, 19.013], [7.088, 6.683, 24.529], [1.805, 0.533, 18.607], [3.585, 5.308, 23.062], [5.336, 7.971, 24.161], [3.613, 0.595, 20.698], [7.512, 2.254, 13.703], [3.563, 4.386, 17.061], [7.392, 2.496, 20.159], [0.09, 0.058, 23.062], [1.804, 5.788, 18.818], [0.158, 5.456, 20.95], [0.084, 3.874, 24.586], [5.335, 9.438, 22.773], [6.91, 4.178, 19.199], [5.534, 1.401, 20.441], [5.509, 7.007, 20.356], [1.665, 1.418, 20.367], [0.283, 4.263, 19.201], [6.998, 5.491, 20.965], [0.087, 6.684, 24.529], [3.588, 1.434, 24.535], [1.837, 4.188, 22.771], [5.778, 1.776, 16.874], [1.441, 10.033, 13.639], [8.839, 9.442, 22.769], [1.838, 1.461, 22.581], [8.84, 6.713, 22.575], [8.836, 2.721, 24.156], [0.087, 9.126, 24.587], [8.839, 1.011, 20.335], [7.084, 3.872, 24.582], [5.333, 1.459, 22.575], [7.088, 1.432, 24.526], [8.825, 6.592, 20.465], [1.707, 7.023, 20.432], [5.336, 6.71, 22.577], [2.336, 8.69, 19.724], [5.335, 2.722, 24.156], [8.836, 4.191, 22.768], [8.842, 1.462, 22.573], [0.086, 5.307, 23.061], [1.839, 6.71, 22.577], [7.087, 0.056, 23.06], [3.846, 0.992, 16.886], [3.586, 3.875, 24.588], [4.914, 8.452, 19.125], [7.085, 5.308, 23.06], [3.586, 0.057, 23.066], [10.317, 7.705, 19.732], [1.078, 0.341, 15.366], [7.188, 0.625, 16.253], [6.774, 3.366, 17.443], [7.059, 0.124, 20.983], [1.839, 9.436, 22.769], [8.838, 7.974, 24.157], [0.134, 0.167, 20.966], [3.586, 6.683, 24.532], [0.087, 1.433, 24.532], [5.334, 4.189, 22.766], [3.602, 5.95, 20.759], [7.087, 9.124, 24.586], [10.152, 9.099, 13.641], [4.972, 3.219, 19.698], [8.89, 10.452, 18.672], [10.269, 2.472, 19.921], [7.049, 7.386, 13.617], [0.194, 3.987, 17.246], [8.673, 10.102, 10.939], [3.195, 0.657, 13.141], [8.849, 4.09, 13.462], [7.371, 7.767, 19.814], [9.051, 7.444, 14.386], [2.562, 2.397, 15.568], [10.207, 3.059, 14.894], [9.404, 5.464, 15.183], [5.99, 5.906, 11.713], [0.337, 9.209, 17.877], [3.275, 6.557, 15.84], [2.146, 3.304, 19.698], [1.526, 5.049, 15.273], [7.031, 9.073, 17.643], [8.994, 0.633, 14.671], [5.564, 0.514, 18.616], [5.441, 5.684, 18.844], [5.171, 2.669, 15.101]]}, "structure_after_r2SCAN": {"cell_angstrom": [10.5, 10.5, 30.0], "elements": "O O O O O O O O O Si O O Si Si O Si Si Si O O O O O O O Si O O O O O Si O O O O O O O O O O Si Si Si O Si O O O Si O O O Si Si O O Si Si Si O Si O Si Si O O Si O Si Si O Hf O O Hf Hf Hf O O Hf Hf O O O O Hf O O O O Hf Hf Hf Hf Hf O O O O Hf Hf O O O Hf O Hf O O O Hf Hf O O Hf O O Hf O Hf O O O Hf Hf O O O O O O Hf O O O O O O O O O O O O O O Lu O Lu Ac O O Ac Ac Ac O O Ac Ac O O O", "tags": "01101110110101000101001000100111001000011100110111111101000100000100111121112212122111121122111111222112222212221121222222121221111122122212111111111111111111111111", "positions_angstrom": [[2.528, 2.356, 7.95], [2.947, 8.009, 11.131], [6.727, 4.53, 13.443], [9.384, 2.866, 5.677], [9.102, 7.742, 10.24], [10.288, 3.542, 11.906], [7.045, 9.892, 12.982], [5.701, 1.542, 8.335], [0.59, 1.088, 12.584], [1.69, 7.812, 10.129], [9.777, 0.232, 5.947], [0.852, 6.551, 10.74], [1.121, 2.605, 8.724], [7.145, 9.931, 11.334], [4.651, 5.591, 5.407], [5.046, 5.304, 8.561], [5.757, 1.38, 6.722], [9.651, 9.24, 9.938], [10.267, 6.33, 7.762], [4.918, 8.56, 12.725], [6.161, 8.542, 8.065], [0.676, 4.146, 8.567], [4.487, 9.781, 9.438], [8.3, 8.687, 6.395], [2.06, 7.514, 8.548], [2.782, 2.344, 6.331], [2.54, 8.216, 13.774], [6.246, 7.569, 5.622], [6.214, 5.723, 7.53], [0.758, 9.159, 10.249], [1.12, 2.036, 10.201], [9.746, 6.409, 10.912], [2.756, 3.814, 5.643], [6.211, 10.37, 6.248], [6.331, 0.66, 10.708], [10.495, 1.789, 7.882], [9.468, 9.701, 8.401], [2.093, 6.323, 6.238], [4.251, 1.66, 6.109], [4.027, 6.199, 12.969], [2.436, 2.964, 12.227], [6.492, 8.553, 10.647], [6.706, 8.83, 6.568], [8.045, 3.649, 6.263], [3.542, 7.686, 12.628], [5.094, 2.749, 12.391], [3.29, 5.213, 6.226], [3.906, 1.57, 10.463], [5.737, 8.651, 15.309], [4.814, 6.883, 9.424], [3.719, 1.953, 12.034], [5.504, 4.453, 9.793], [3.002, 8.679, 16.861], [9.187, 6.122, 12.375], [1.117, 7.121, 7.277], [6.194, 2.993, 13.569], [1.428, 1.684, 5.682], [7.371, 4.934, 5.435], [9.78, 4.975, 8.529], [0.92, 2.451, 11.763], [6.162, 5.963, 5.924], [6.855, 2.518, 6.287], [9.676, 9.382, 6.83], [8.59, 4.231, 7.703], [10.389, 1.69, 6.251], [5.378, 8.416, 9.416], [3.717, 4.89, 7.756], [0.492, 8.458, 6.585], [6.178, 8.652, 13.779], [9.134, 5.24, 9.97], [5.082, 0.809, 9.673], [0.326, 4.504, 15.506], [3.896, 9.237, 24.297], [3.825, 9.926, 18.17], [9.125, 5.145, 18.797], [9.195, 8.746, 15.934], [2.147, 2.836, 23.867], [2.148, 8.085, 23.865], [3.904, 4.629, 18.773], [7.399, 6.796, 24.234], [2.086, 0.641, 18.329], [3.896, 5.421, 22.766], [5.648, 8.084, 23.866], [3.916, 0.691, 20.457], [7.649, 2.272, 13.441], [3.861, 4.304, 16.859], [7.696, 2.594, 19.874], [0.401, 0.171, 22.766], [2.14, 5.861, 18.524], [0.462, 5.542, 20.674], [0.395, 3.987, 24.29], [5.646, 9.551, 22.477], [7.225, 4.249, 18.867], [5.847, 1.488, 20.16], [5.802, 7.06, 20.06], [1.96, 1.49, 20.086], [0.603, 4.334, 18.95], [7.305, 5.555, 20.672], [0.398, 6.797, 24.233], [3.899, 1.547, 24.239], [2.148, 4.3, 22.475], [5.973, 1.842, 16.645], [1.61, 10.053, 13.51], [9.15, 9.555, 22.473], [2.15, 1.574, 22.285], [9.151, 6.826, 22.279], [9.147, 2.834, 23.86], [0.398, 9.238, 24.291], [9.143, 1.116, 20.029], [7.395, 3.985, 24.286], [5.644, 1.572, 22.279], [7.399, 1.545, 24.23], [9.127, 6.668, 20.161], [2.008, 7.11, 20.126], [5.647, 6.823, 22.282], [2.616, 8.8, 19.511], [5.646, 2.835, 23.86], [9.147, 4.304, 22.472], [9.153, 1.575, 22.277], [0.397, 5.42, 22.765], [2.15, 6.822, 22.282], [7.398, 0.169, 22.764], [4.095, 0.984, 16.663], [3.898, 3.988, 24.293], [5.178, 8.492, 18.852], [7.396, 5.42, 22.765], [3.898, 0.17, 22.771], [10.621, 7.753, 19.425], [1.204, 0.294, 15.242], [7.271, 0.631, 15.954], [7.094, 3.413, 17.138], [7.377, 0.22, 20.701], [2.15, 9.549, 22.473], [9.149, 8.087, 23.862], [0.422, 0.254, 20.683], [3.897, 6.796, 24.237], [0.398, 1.546, 24.237], [5.645, 4.302, 22.471], [3.913, 6.014, 20.503], [7.398, 9.236, 24.29], [10.348, 9.096, 13.376], [5.3, 3.286, 19.409], [9.156, 10.621, 18.352], [10.583, 2.568, 19.681], [7.198, 7.421, 13.535], [0.517, 3.973, 17.027], [8.706, 10.14, 10.911], [3.333, 0.736, 13.052], [8.974, 4.128, 13.378], [7.661, 7.848, 19.575], [9.242, 7.492, 14.207], [2.711, 2.447, 15.45], [10.387, 3.116, 14.722], [9.642, 5.541, 15.08], [6.114, 5.904, 11.632], [0.602, 9.33, 17.55], [3.57, 6.608, 15.689], [2.454, 3.382, 19.48], [1.777, 5.062, 15.064], [7.277, 9.152, 17.433], [9.164, 0.656, 14.461], [5.837, 0.578, 18.378], [5.738, 5.752, 18.528], [5.325, 2.667, 14.893]]}, "run_times": ["melt and quench of 2 cells with the learned potential PET-MAD, 64 runs (164 atoms): 3,224 to 7,169 s each on 4 vCPUs (AMD EPYC, Intel Xeon).", "r²SCAN relaxation, 128 runs (164 atoms): 343 to 2,541 s each on 16 vCPUs (AMD EPYC, Intel Xeon).", "HSE06 single point, 4 runs (164 atoms): 760 to 2,092 s each on 16 vCPUs (AMD EPYC, Intel Xeon)."]}